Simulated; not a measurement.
{"step": "SiN(CH3)2* + H* → HN(CH3)2* + Si*", "face": "CsCl-type RuSi(110)", "about": "Part of a network of reactions for the thermal atomic layer deposition of RuSi on itself. The slab was cut from the crystal at rev-vdW-DF2's lattice (a = 2.931 Å), and is 6.3 Å thick, with its lowest 50% of atoms held and Ru and Si outermost. In rev-vdW-DF2 it had the lowest surface energy of 8 endings of 5 low-index faces that aren't polar, each in its smallest cell, at chemical potentials midway between those of the film's equilibria with its two neighbouring solids. In rev-vdW-DF2's tests of this slab with Cl, CO and an adatom, a finer k-mesh than the energies' moved an energy of adsorption by up to 0.03 eV (1.5%), a wider cell (where the site was the same) by 0.02 eV (1.1%), and more held layers by 0.04 eV (2.2%), where the percentages are of those energies' mean size. The film is taken to be this form of the crystal, though it may grow in another, or be amorphous.", "method": "Plane-wave PAW DFT in our DFT code. rev-vdW-DF2 made the structures and vibrations, from starts that learned potentials proposed, and r²SCAN+rVV10, optB88-vdW and RPBE are single points on those structures. optB88-vdW is close kin to rev-vdW-DF2, so their agreement shows little, and RPBE has no dispersion, so it binds large fragments too weakly. A star marks what is adsorbed. Each fragment is alone in its cell on a clean face, where a film that grows is crowded and rough. Energies are electronic, with no zero-point energy unless they say so. The slab is Ru32Si32, with its lowest 32 atoms held, in a cell of 0.97 nm² by 25 Å, with a dipole correction. Its k-mesh is 2×2 shifted for structures and 3×3 for energies, which are extrapolated from a Gaussian smearing of 0.2 eV. Each energy had a search for lower electronic states. rev-vdW-DF2's also tested for a magnet, and the other methods have spin only where it found one. Wavenumbers are with the slab held still, so by the reduced mass the stretch of a bond to one of its atoms is too low, by up to about half where that atom is much the lighter. Reactants and products are each at their lowest found, and apart, from runs that aren't among those timed here. Atoms count as bonded within 1.22 times the sum of their covalent radii plus 0.1 Å, and hollows of different stacking aren't told apart.", "search": "The learned potential PET-MAD began 18 scans and 40 guesses with the bonds half made, and refined the lowest, which it also tried at 24 other places. Another learned potential climbed from 32 copies of the lowest tops. DFT tried 2 of the lowest paths, and a lower one may exist. Moves between sites and conformers are taken to be faster than the step. One calculator jumped between all these structures, which is the likely cause of any warning on its trajectory's energy.", "known_errors": ["Against 15 barriers of small molecules on Ru, Rh, Ir and NiAl, derived from measurements (three are those of functionals that match molecular beams, one of them RPBE), the mean absolute error was 0.41 eV (46% of the mean size) in rev-vdW-DF2, 0.50 (55%) in r²SCAN+rVV10, 0.35 (39%) in optB88-vdW and 0.16 (18%) in RPBE. On average rev-vdW-DF2 put the 7 from the gas 0.56 eV (77%) too low, the 5 splittings on the surface 0.29 eV (31%) too low and the 3 recombinations 0.28 eV (22%) too high. In rev-vdW-DF2, 29 differences between them of over 0.2 eV (0.87 on average) were 58% off, and 86% had the right sign. So rev-vdW-DF2 missed our pass mark (0.2 eV and 25%, with differences under 50% off and 85% right in sign). RPBE met it. Trends between faces are barely tested. No measured case had a halogen, a precursor or a large ligand, or was on Mo or a silicide.", "A random 162 steps were searched again on PET-MAD alone, about three times as hard and from another seed. In rev-vdW-DF2 its top was over 0.1 eV lower (about 14% of a typical barrier) in 24, and that much higher in 11. Only 10 of the lower ones were converged saddles that lead to the products, and those were at most 0.5 eV lower.", "As a test of the program alone, VASP made r²SCAN+rVV10 single points on the same structures for 1099 steps of smaller fragments without spin. Its barriers differed from our DFT code's by a mean 0.004 eV (0.6% of their mean size), and by at most 0.03."], "outcome": "The top is a saddle that was converged on DFT's forces, with a negative curvature along its mode. DFT relaxations from its two sides gave the structures before and after it. Those could stop at 0.05 eV/Å, so either may be a shelf and no true minimum. It's the highest point of a path of several stages, not all of which DFT followed.", "reaction_energy_eV": {"rev-vdW-DF2": 0.51, "r²SCAN+rVV10": 0.61, "optB88-vdW": 0.49, "RPBE": 0.84, "range": "0.35 eV, 57% of their mean size (0.12 eV without RPBE)", "signs": "agree"}, "in_rev-vdW-DF2": {"apart": {"SiN(CH3)2*": "Si to 2 Ru and 2 Si", "H*": "H to 1 Ru", "HN(CH3)2*": "N to 1 Ru", "Si*": "Si to 2 Ru and 2 Si"}, "along_the_path": {"before": {"eV_against_the_top_on_the_structures_mesh": -0.93, "parting_N5–Si10_Å": 1.71, "forming_N5–H11_Å": 3.13, "bonded": "Si to 2 Ru and 2 Si; H to 1 Ru"}, "top": {"eV_against_the_top_on_the_structures_mesh": 0.0, "parting_N5–Si10_Å": 1.85, "forming_N5–H11_Å": 1.46, "bonded": "Si to 2 Ru and 2 Si; H to 1 Ru"}, "after": {"eV_against_the_top_on_the_structures_mesh": -0.65, "parting_N5–Si10_Å": 1.99, "forming_N5–H11_Å": 1.03, "bonded": "Si to 2 Ru and 2 Si"}}, "at_the_top": {"bonds_to_the_slab_Å": {"Si10–Si(s)": [2.33, 2.33], "Si10–Ru(s)": [2.48, 2.6], "H11–Ru(s)": [1.86]}, "own_bonds_Å": {"C1–N5": 1.46, "N5–C6": 1.46, "N5–Si10": 1.85}, "bader_charge_e": 0.28, "bader_charges_e": {"C1": 0.31, "N5": -1.28, "C6": 0.31, "Si10": 0.65}, "work_function_eV": {"clean": 5.14, "with_it": 3.8}, "d_band_centre_of_the_bonded_atoms_when_clean_eV": -1.33, "largest_move_of_a_slab_atom_Å": 0.26, "wavenumbers_cm-1": "1131i 52 78 82 160 187 191 216 239 326 327 386 604 886 898 1034 1056 1080 1150 1152 1215 1386 1411 1421 1434 1435 1453 2909 2912 2970 2974 2995 2997", "structure_Å": "C1 0.00 0.00 3.70; H2 -0.41 -0.75 3.00; H3 0.76 -0.48 4.34; H4 -0.82 0.38 4.34; N5 0.63 1.07 2.93; C6 1.43 2.02 3.70; H7 0.80 2.67 4.34; H8 2.00 2.66 3.00; H9 2.14 1.47 4.34; Si10 -0.31 1.73 1.47; H11 1.38 0.54 1.80; Si(s) 0.79 3.04 -0.12; Si(s) -1.17 0.27 -0.12; Ru(s) 1.42 0.52 -0.05; Ru(s) -1.90 2.86 -0.05"}}, "run_times": ["a search for a fragment's poses with the learned potential PET-MAD (74 atoms): 347 s on 16 vCPUs (AMD EPYC).", "a search for a step's saddles with the learned potential PET-MAD (75 atoms): 1,936 s on 16 vCPUs (Intel Xeon).", "rev-vdW-DF2 search for a saddle and its ends in our DFT code, with the learned potential PET-MAD choosing the steps (75 atoms): 1,218 s on 16 vCPUs (AMD EPYC).", "rev-vdW-DF2 relaxation of a slab in our DFT code (64 atoms): 22 s on 16 vCPUs (AMD EPYC).", "rev-vdW-DF2 single point on a slab in our DFT code, with a search for lower electronic states, 3 runs (64 to 75 atoms): 13 to 168 s each on 16 vCPUs (AMD EPYC).", "r²SCAN+rVV10 single point on a slab in our DFT code, with a search for lower electronic states, 2 runs (64 to 75 atoms): 79 to 92 s each on 16 vCPUs (AMD EPYC).", "optB88-vdW single point on a slab in our DFT code, with a search for lower electronic states, 2 runs (64 to 75 atoms): 22 to 30 s each on 16 vCPUs (AMD EPYC).", "RPBE single point on a slab in our DFT code, with a search for lower electronic states, 2 runs (64 to 75 atoms): 19 to 30 s each on 16 vCPUs (AMD EPYC).", "searches for saddles and their ends with a learned potential, and not DFT (75 atoms): 11 s on one shared H100.", "rev-vdW-DF2 force constants of an adsorbate by finite differences in our DFT code, 2 runs (75 atoms): 440 to 443 s each on 16 vCPUs (AMD EPYC)."]}